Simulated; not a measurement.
{"formula": "Ce2RhIn8", "space_group": "P4/mmm", "property": "magnetic moments under pressure", "method": {"name": "r²SCAN, from cells of slightly less and more volume with the shape and atoms relaxed, at 0 K", "program": "dft", "known_error": "In our tests of r²SCAN on three strongly magnetic metals, the net moment's fall with pressure was within 12% of the measured one in two of them, but three times too small in YFe₂, and in 29 crystals whose d ln m/d ln V was 1 or more, another meta-GGA found no magnetic order in half, and typically differed by a factor of two in the rest."}, "notes": ["The remaining notes are on the crystal's structure and ground state.", "r²SCAN leaves the 4f electron of trivalent Ce at the Fermi level, which can make an insulator a metal. A partly filled 4f shell has several states in r²SCAN, and a calculation can end in one that is up to 0.1 eV per atom above the lowest.", "r²SCAN can give a metal moments that are too large, or that the real one lacks, and can choose the wrong order."], "values": {"log_moment_slope_with_log_volume": 0.55, "hydrostatic_bulk_modulus_GPa": 66.3}, "measured": ["The measured bulk modulus is 71.4 GPa, at 295 K, by high-pressure x-ray diffraction, on a powder (Kumar et al., arXiv:cond-mat/0405043, 2004).", "A bulk modulus that is fitted to volumes under pressure depends on how fast the fit lets it rise with pressure, and can be off by several per cent. At room temperature it also tends to lie below its value at 0 K.", "Measured: bulk modulus 71.4 GPa (tetragonal Ho2CoGa8 type, powder, 295 K, high-pressure x-ray diffraction)."], "structure": {"cell": {"a": 4.695, "c": 12.225}, "sites": [["Ce", "2g", 0, 0, 0.3073], ["Rh", "1a", 0, 0, 0], ["In", "2e", 0, 0.5, 0.5], ["In", "2h", 0.5, 0.5, 0.3059], ["In", "4i", 0, 0.5, 0.1201]], "relaxed_in": "r²SCAN", "starting_structure": "a measured one from the Crystallography Open Database"}, "ground_state": {"method": "r²SCAN", "program": "dft", "energy_above_hull_meV_per_atom": 0, "magnetic_order": "antiferromagnetic"}, "notes_on_the_results": {"notes": ["With 2% less and more volume (steps of 0.02 in ln V), and the shape and atoms relaxed, in the same magnetic order, the pressure changes by +1.39 and −1.26 GPa, which is a bulk modulus of 66.3 GPa. Each 1% of volume changes a by 0.34% and c by 0.33%.", "The integral of the spin density's size, which is 0.21 μB per atom, changes by −1.12% when squeezed and by +1.09% when stretched, so d ln m/d ln V is 0.55."]}, "run_times": {"this_property": ["r²SCAN relaxation in a fixed cell, 5 runs (22 atoms, 192 k-points, spin-polarised): from 1.9 min (1 step) to 3.0 min (4 steps) on 16 vCPUs (AMD EPYC), summing to 14 min."]}}